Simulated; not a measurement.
{"formula": "Ca3SeS2", "space_group": "P-3m1", "property": "point defect", "of": {"defect": "Ce on Ca's site", "site": ["Ca", "2d", "1/3", "2/3", 0.3255]}, "method": {"name": "r²SCAN supercell at one k-point, searched from several starting structures in PBEsol, corrected for its size, and set against HSE06's band edges", "program": "VASP 6.6.1, with our DFT code for the band edges and the permittivity, and pydefect 0.10.1 for the correction", "known_error": "Levels of a 4f shell weren't checked against measurement, but in r²SCAN Eu's lay 1.1 and 2.9 eV nearer the valence band, in two crystals, than an empirical model of spectra puts them; formation energies were 0.5 eV off for Schottky and Frenkel pairs, nearly all in halides, and a like calculation of neutral oxygen vacancies was 0.8 eV off."}, "notes": ["Each charge's spin was chosen at a k-point that splits degenerate levels, and in PBEsol unless another came close there, so a higher one may be the true one. Only the nearest neighbours are listed, so longer bonds may be left out.", "The remaining notes are on the crystal's structure and ground state.", "The gap in r²SCAN is typically 20 to 30% too narrow, by our tests."], "caution": "Some of these results are doubtful; see the notes after them.", "values": {"stable_charges": null, "transition_levels": null, "formation_energy_with_fermi_level_at_valence_band_top_eV": null, "formation_energy_with_fermi_level_in_mid_gap_eV": null}, "structure": {"cell": {"a": 4.083, "c": 10.008}, "sites": [["Ca", "1a", 0, 0, 0], ["Ca", "2d", "1/3", "2/3", 0.3255], ["Se", "1b", 0, 0, 0.5], ["S", "2d", "1/3", "2/3", 0.8372]], "relaxed_in": "r²SCAN", "starting_structure": "a calculated one from the Open Quantum Materials Database"}, "ground_state": {"method": "r²SCAN", "program": "our DFT code", "energy_above_hull_meV_per_atom": 7, "magnetic_order": "none"}, "notes_on_the_results": {"notes": ["Charges from +2 to −4 were calculated, in a supercell of 54 atoms whose images lie 12.2 Å apart. There, at one mean-value k-point, away from Γ, VASP relaxed 29 defect structures with PBEsol, and then, with r²SCAN, the best at each charge that the defect held. A relaxation stops, often at its first step in the second functional, once it is predicted to gain under 4 meV more in the first or 8 meV in the second, and that gain is counted. One that runs out of steps may have up to 50 meV left. The size correction (after Kumagai and Oba) uses a static permittivity of 10.9 to 11.0 by axis. Of two sites it is on the one that is lowest at a charge of +2, by 0.12 eV in PBEsol. Its other charges were started only there, and on another site its levels may differ.", "The band edges are HSE06's, by our DFT code, 3.1 eV apart. Aligned by the mean electrostatic potential, HSE06's valence-band top lies 0.34 eV below r²SCAN's, and its conduction-band bottom 0.21 eV above r²SCAN's, whose gap is 2.57 eV with the supercell's settings. Unless it is said below, a deep level stays put while those edges move, so its depth changes by that edge's shift.", "The defect's levels aren't settled, since at a charge of −1, −2, −3 and −4 a run didn't finish or didn't settle.", "The study goes on without counting those runs of the defect, so none of the numbers below is settled. That leaves no calculated state at a charge of −1 and −3, though one there may be stable. It may lie far lower, so any formation energy below may be far too high, and any charge beyond those that were calculated is a guess. As the Fermi level rises through the gap, the defect's charge goes from +2 to +1, then 0. (+2/+1) lies 0.55 eV above the valence-band top and 2.56 eV below the conduction-band bottom. (+1/0) lies 3.02 eV above the valence-band top and 0.09 eV below the conduction-band bottom. At a charge of 0 the electron has a wide orbital made of the band's own states, so that electron's energy is counted from the conduction-band bottom, and moves with it from r²SCAN to HSE06.", "At a charge of +2, it has 3 S at 2.75 Å and 3 Se at 2.84 Å, where Ca had 3 S at 2.86 Å and 3 Se at 2.93 Å. At a charge of +1, with one unpaired electron and 97% of the atoms' spin on one Ce, it has 3 S at 2.86 Å and 3 Se at 2.94 Å, where Ca had 3 S at 2.86 Å and 3 Se at 2.93 Å. At a charge of 0, with two unpaired electrons and 77% of the atoms' spin on one Ce, it has 3 S at 2.87 Å and 3 Se at 2.95 Å, where Ca had 3 S at 2.86 Å and 3 Se at 2.93 Å.", "Formation energy, not settled: −0.70 eV with the Fermi level in mid-gap (−2.81 eV at the valence-band top and 0.77 eV at the conduction-band bottom), under the conditions of growth that favour the defect most, with chemical potentials, counted from the elements at 0 K, of 0.00 eV for Ce and −0.22 eV for Ca, in equilibrium with solid CaS from the Materials Project and solid CeS from the Materials Project. Where the energy is below zero, the defect would form until it had moved the Fermi level. These energies put the crystal 7 meV per atom above its competing phases of other formulas, which is within the functional's error, so it is taken as level with them, which narrows the chemical potentials' range or fixes them.", "At a charge of +2 the defect can capture an electron from the conduction-band bottom, which frees 2.56 eV. Its luminescence isn't settled, since its levels aren't, so these numbers are only for information. The atoms then move, by 1.9 amu^½ Å in mass-weighted distance, and give 0.53 eV to phonons, so the emission peaks at 2.02 eV. Of that relaxation, 0.19 eV is the correction for the cell's size, mostly for the ions' polarisation beyond it. The motion and its forces are only those within the cell. By the forces that set off that motion, the phonons' mean energy is 32 meV, and so the Huang–Rhys factor is 17. That makes the band 0.31 eV wide at half its height in the cold, and 0.41 eV at 300 K. The two states' parabolas cross 1.9 eV up, which is the classical barrier to capture without light. Any error in HSE06's gap passes into these energies.", "At a charge of −1, −2, −3 and −4 at least one starting structure didn't settle, or rearranged the whole cell, and is left out. Where Ce has a partly filled d or f shell, its levels are less sure, since r²SCAN misplaces such a shell. At a charge of −2 a state with two unpaired electrons lay lowest in PBEsol, but had some of its charge in a band. So the one that was kept, with no unpaired electrons, may be an excited state, and that charge more stable than it seems. Spin–orbit coupling is left out, though it is strong in the f shell of Ce."]}, "run_times": {"this_property": ["Our DFT code, r²SCAN single point (6 atoms, 72 k-points): 5 s on 4 vCPUs (Intel Xeon).", "Our DFT code, HSE06 single point (6 atoms, 72 k-points): 17 s on 16 vCPUs (AMD EPYC).", "Our DFT code, r²SCAN single point with band energies (6 atoms, 144 k-points, bands at 4 k-points): 5 s on 4 vCPUs (Intel Xeon).", "Our DFT code, r²SCAN DFPT Γ-point phonons, permittivity and Born charges with their ground state (6 atoms, 72 k-points, further k-points of its own for the field's response): 41 s on 4 vCPUs (Intel Xeon).", "pydefect, finite-size charge corrections, 27 runs: 2 to 4 s each on 4 vCPUs, summing to 61 s.", "Its runs, timed or not, include those on the perfect crystal, and any on an element, but not those behind its hull of competing phases."]}}